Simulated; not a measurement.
{"formula": "La3Rh7B2", "space_group": "I4/mmm", "property": "relaxed structure and formation energy", "method": {"name": "r²SCAN", "program": "dft", "known_error": "On alloys and other crystals with few anions or none in our tests, it missed measured formation enthalpies by 0.05 eV per atom and volumes by 1.5% on average. Its competing phases and elements may have used any of our builds. Put on one zero, their energies agreed within 0.13 meV per atom in nine of ten, but about one magnetic run in fifty ended in another state."}, "notes": ["A learned potential took the relaxation's first steps, and DFT finished it. No distortion of lower symmetry was looked for, except any that an order of spins or orbitals brings, so the crystal may be unstable against one.", "The hull is built from a list of measured and predicted phases of these elements, in the same method. Most of those were relaxed by a learned potential and then loosely by DFT, which in a few left the potential's cell as it was.", "In our tests the cohesive energies of 22 transition metals missed by 0.4 eV per atom on average, and a compound carries its elements' errors in proportion.", "The states at the Fermi level are averaged over about 0.1 eV.", "A label such as La1 counts that element's sites, in the structure's order.", "The formation energy is relative to double hcp La, fcc Rh and α-rhombohedral B.", "Our list of phases has no other structure of this formula, so none was compared."], "caution": "Some of these results are doubtful; see the notes after them.", "values": {"formation_energy_eV_per_atom": -0.674, "energy_above_hull_meV_per_atom": 72, "cohesive_energy_eV_per_atom": 5.86, "band_gap_eV": 0.0, "states_at_fermi_level_per_eV_per_atom": 0.68, "unenhanced_sommerfeld_coefficient_mJ_per_K2_per_mol_of_atoms": 1.6, "density_g_per_cm3": 9.47, "volume_Å3_per_atom": 16.94, "magnetic_order": "ferromagnetic", "kind_of_order_is_decided_in_this_method": false, "net_moment_μB_per_formula_unit": 0.42, "dimensions_of_bonding": 3, "is_polar": false, "nearest_neighbours_Å": {"Rh–B": 2.05, "La–Rh": 2.63}, "neighbours": {"La1": "12 Rh (4 at 3.02 and 8 at 3.06 Å) [cuboctahedron]", "La2": "9 Rh (1 at 2.63, 4 at 3.03 and 4 at 3.05 Å)", "Rh1": "2 B at 2.09 Å (180° apart), 4 La at 3.02 Å and 8 Rh at 3.06 Å", "Rh2": "1 B at 2.05 Å, 5 La (1 at 2.63 and 4 at 3.03 Å) and 4 Rh at 2.89 Å", "Rh3": "2 B at 2.14 Å (174° apart), 8 Rh (2 at 2.89, 4 at 3.02 and 2 at 3.06 Å) and 4 La (2 at 3.05 and 2 at 3.06 Å)", "B": "6 Rh (1 at 2.05, 1 at 2.09 and 4 at 2.14 Å) [BRh₆ octahedron]"}, "shortest_distances_of_other_pairs_Å": {"La–La": 3.87}, "lowest_mixture_of_other_formulas": [{"formula": "LaRh3B", "space_group": "Pm-3m", "share_of_atoms": 0.833, "formation_energy_eV_per_atom": -0.733, "structure_is_from": "the Materials Project"}, {"formula": "LaRh", "space_group": "P6_3/mmc", "share_of_atoms": 0.167, "formation_energy_eV_per_atom": -0.812, "structure_is_from": "Alexandria"}], "energy_above_that_mixture_meV_per_atom": 72}, "structure": {"cell": {"a": 4.272, "c": 22.27}, "sites": [["La", "2a", 0, 0, 0], ["La", "4e", 0, 0, 0.1958], ["Rh", "2b", 0, 0, 0.5], ["Rh", "4e", 0, 0, 0.3141], ["Rh", "8g", 0, 0.5, 0.0983], ["B", "4e", 0, 0, 0.4063]], "relaxed_in": "r²SCAN", "before_relaxation": {"source": "a calculated one from the Alexandria database", "space_group": "I4/mmm", "cell": {"a": 4.289, "c": 22.686}, "sites": [["La", "2a", 0, 0, 0], ["La", "4e", 0, 0, 0.1933], ["Rh", "2b", 0, 0, 0.5], ["Rh", "4e", 0, 0, 0.3161], ["Rh", "8g", 0, 0.5, 0.0973], ["B", "4e", 0, 0, 0.4071]]}}, "notes_on_the_results": {"notes": ["The magnetic order is undecided, since the lowest states are too close to rank with confidence. DFT often gives a metal weak moments that the real one lacks, so this one's may not be real."]}, "run_times": {"relaxation_and_ground_state": ["The learned potential PET-MAD, first guess at the structure, which DFT may not use (12 atoms): 12 s on 4 vCPUs (AMD EPYC).", "r²SCAN single point, 9 runs (12 atoms): from 11 s (243 k-points, light settings) to 53 s (243 k-points, spin-polarised, light settings) on 4 vCPUs (Intel Xeon), summing to 4.8 min.", "r²SCAN single point, 3 runs (spin-polarised): from 6 s (12 atoms, 243 k-points, light settings) to 48 s (24 atoms, 100 k-points, light settings) on 16 vCPUs, summing to 77 s.", "r²SCAN relaxation, 2 runs (12 atoms, 243 k-points, spin-polarised, 9 steps): 17 to 25 s each on 16 vCPUs (AMD EPYC).", "r²SCAN single point with band energies (12 atoms, 512 k-points, bands at 127 k-points, spin-polarised): 48 s on 16 vCPUs (Intel Xeon).", "Together these used 65 vCPU-minutes."]}}